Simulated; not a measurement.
{"formula": "BiSBr", "space_group": "Pnma", "property": "relaxed structure and ground state", "method": {"name": "r²SCANh", "program": "dft", "in_general": "The crystal is relaxed with density functional theory in a plane-wave PAW code, using r²SCANh, a hybrid of r²SCAN with a tenth of exact exchange, with spin. DFT starts from a learned potential's guess (PET-MAD or PET-OMat) where that lies near the starting structure, and from the starting structure too where the guess goes far. A few collinear magnetic orders are tried wherever a moment survives, and the relaxation keeps the starting symmetry unless such an order lowers it. All this is at 0 K, for perfectly ordered crystals, without zero-point energy, spin–orbit coupling, a Hubbard U or long-range dispersion forces. Here r²SCAN relaxes each crystal first and searches its magnetic orders. r²SCANh then relaxes it again on a coarser k-mesh, and its energy is corrected to the usual mesh by the change that r²SCAN shows between the two. That leaves an error of about 2 meV per atom in an insulator, and up to 20 in a metal. Where both functionals give a crystal no moments and a gap of over 0.15 eV, and r²SCAN shows that the coarser mesh displaces its structure, that is corrected in the same way.", "caveats": ["Spin–orbit coupling, which is left out, may narrow this gap. In our tests on 266 insulators with bismuth, pooled over methods from PBE and r²SCAN to hybrids and G₀W₀, it took 0.45 eV off the gap in the median, and up to 1.7."]}, "values": {"volume_Å3_per_atom": 28.78, "density_g_per_cm3": 6.17, "formation_energy_eV_per_atom": -0.636, "band_gap_eV": 2.91, "least_direct_gap_eV": 2.91, "magnetic_order": "none"}, "structure": {"cell": {"a": 8.345, "b": 4.074, "c": 10.157}, "sites": [["Bi", "4c", 0.1258, 0.25, 0.1312], ["S", "4c", 0.3341, 0.25, 0.4551], ["Br", "4c", 0.0166, 0.25, 0.6828]], "relaxed_in": "r²SCANh", "starting_structure": "a calculated one from the Materials Project", "before_relaxation": {"space_group": "Pnma", "cell": {"a": 8.39, "b": 4.085, "c": 10.011}, "sites": [["Bi", "4c", 0.128, 0.25, 0.1326], ["S", "4c", 0.3347, 0.25, 0.4524], ["Br", "4c", 0.0126, 0.25, 0.6789]]}}, "notes_on_the_results": {"notes": ["Relaxed BiSBr: space group Pnma, 12 atoms in the primitive cell, 28.78 Å³ per atom, 6.17 g/cm³", "Neighbours: Bi has 3 S (1 at 2.59 and 2 at 2.73 Å) and 2 Br at 3.02 Å. S has 3 Bi (1 at 2.59 and 2 at 2.73 Å). Br has 2 Bi at 3.02 Å (85° apart). The shortest Bi–Bi distance is 3.96 Å.", "The strongest bonds, judged by their lengths, form chains, and the shortest contact between those is S–Br at 3.52 Å.", "Formation energy: −0.636 eV per atom, from rhombohedral Bi (space group R-3m), orthorhombic S₈ (space group Fddd) and solid Br₂ (space group Cmce).", "Magnetism: no moments.", "r²SCAN had relaxed the crystal to 28.83 Å³ per atom.", "Band gap (r²SCANh): 2.91 eV, direct, at a point near k = (0.21, 0, 0.31). The valence bands are as high at a point near k = (0.36, 0, 0.11), to within 0.01 eV. Spin–orbit coupling, which is left out, may narrow this gap. In our tests on 266 insulators with bismuth, pooled over methods from PBE and r²SCAN to hybrids and G₀W₀, it took 0.45 eV off the gap in the median, and up to 1.7. On this structure r²SCAN's gap is 2.37 eV, and direct. Here k is in the reciprocal axes of the conventional cell."]}, "run_times": {"this_calculation": ["r²SCAN single point, 3 runs (12 atoms): from 5 s (20 k-points) to 38 s (36 k-points, spin-polarised) on 4 vCPUs (Intel Xeon), summing to 60 s.", "r²SCAN relaxation (12 atoms, 36 k-points, 8 steps): 72 s on 4 vCPUs (Intel Xeon).", "r²SCAN relaxation (12 atoms, 120 k-points, 2 steps): 8 s on 16 vCPUs (AMD EPYC).", "r²SCANh relaxation (12 atoms, 20 k-points, 6 steps): 2.1 min on 16 vCPUs (AMD EPYC).", "r²SCAN single point with band energies (12 atoms, 36 k-points, bands at 69 k-points): 7 s on 16 vCPUs (AMD EPYC).", "r²SCAN single point with band energies, 3 runs (12 atoms, 36 k-points): from 10 s (bands at 10 k-points) to 22 s (bands at 36 k-points) on 4 vCPUs (Intel Xeon), summing to 44 s.", "r²SCANh single point with band energies (12 atoms, 32 k-points, bands at 3 k-points): 48 s on 16 vCPUs (AMD EPYC).", "Together these used 62 vCPU-minutes."]}}